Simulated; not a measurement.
{"formula": "BaPdIn2Sn", "space_group": "I4mm", "property": "surface energy and work function", "of": {"face": "(0 0 1)", "terminations": ["half a plane of Ba, with Sn at 1.12 Å beneath it as cut", "half a plane of Ba, with Pd at 1.57 Å beneath it as cut"]}, "method": {"name": "r²SCAN on a slab", "program": "dft", "known_error": "In our r²SCAN tests, work functions were 0.2 eV too low on average and up to 0.7 (37 faces of 16 crystals), and five elements' mean surface energies within 21% of measurement; compounds' are untested."}, "notes": ["The surface stress is rough: in our test on one face of a metal, it went from 0.8 to 1.9 N/m with the mesh and the thickness.", "The cut leaves half of one plane on each side, and a face that ends in a whole plane can have very different values.", "The cut breaks 17.5 Ba–In (3.74 to 3.89 Å), 8.8 Ba–Pd (3.72 Å), 8.8 Ba–Sn (3.56 Å) and 4.4 Pd–Sn (2.69 Å) bonds per nm², for the two new faces together.", "The slab's two sides differ, so its energy and stress are their means, and any pair of numbers is in the order of the terminations.", "The slab is bare and stoichiometric. A learned potential (PET-OMat) chose its cut and starting positions, from which r²SCAN relaxed it, with its middle held. A reconstruction may have been missed, and no other thickness was tried.", "The values leave out spin–orbit coupling."], "structure": {"cell": {"a": 4.775, "c": 11.898}, "sites": [["Ba", "2a", 0, 0, 0], ["Pd", "2a", 0, 0, 0.368], ["In", "4b", 0, 0.5, 0.2578], ["Sn", "2a", 0, 0, 0.594]], "relaxed_in": "r²SCAN", "starting_structure": "a calculated one from the Open Quantum Materials Database", "slab": {"atoms": 30, "thickness_A": 17.8, "surface_cell": {"a": 6.75, "b": 6.75, "gamma": 90.0}}}, "values": {"mean_surface_energy_J_per_m2": 0.87, "work_function_eV": [2.47, 1.72], "mean_tensile_surface_stress_averaged_over_directions_N_per_m": 0.2, "outer_atoms_move_out_from_slab_middle_A": [{"Ba": -0.24}, {"Ba": -0.34}]}, "ground_state": {"method": "r²SCAN", "program": "dft", "energy_above_hull_meV_per_atom": 0, "magnetic_order": "none"}, "notes_on_the_results": {"notes": ["Another cut of this face gives 0.82 J/m², as the mean of its two sides."]}, "run_times": {"this_property": ["The learned potential PET-OMat, first guess at the structure, which DFT may not use (5 atoms): 12 s on 4 vCPUs (AMD EPYC).", "The learned potential PET-OMat, screening and relaxations of candidate slabs, 3 runs (at most 112 atoms): from 32 s (1 face) to 3.5 min (12 faces) on 16 vCPUs (AMD EPYC), summing to 4.7 min.", "r²SCAN relaxation in a fixed cell, 5 runs (cell with vacuum): from 42 s (15 atoms, 64 k-points, 5 steps) to 3.8 min (40 atoms, 24 k-points, 5 steps) on 16 vCPUs (Intel Xeon), summing to 10 min.", "r²SCAN single point, 7 runs: from 25 s (15 atoms, 144 k-points, cell with vacuum) to 3.8 min (40 atoms, 48 k-points, cell with vacuum) on 16 vCPUs (Intel Xeon), summing to 12 min.", "r²SCAN single point, 3 runs (5 atoms): from 98 s (1,584 k-points) to 2.6 min (1,472 k-points) on 4 vCPUs (Intel Xeon), summing to 6.5 min.", "Together these used 7.5 vCPU-hours.", "These runs were for 5 cuts of its faces together."]}}